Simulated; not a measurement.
{"formula": "CsTmS2", "space_group": "R-3m", "property": "point defect", "of": {"defect": "Mg on Tm's site"}, "method": {"name": "HSE06 supercell at one k-point, with the atoms held where r²SCAN+rVV10 left them after a search in PBEsol, and corrected for its size", "program": "VASP 6.6.1, with our DFT code for the band gap and the permittivities, and pydefect 0.10.1 for the correction", "known_error": "Only two deep acceptors' levels were checked, which were 0.06 and 0.13 eV deeper than measured; it binds localised holes less deeply than our study in r²SCAN, by up to 2 eV in the widest gaps."}, "notes": ["Charges from +1 to −1 were calculated, in a supercell of 48 atoms whose images lie 11.5 Å apart. There, at one mean-value k-point, away from Γ, VASP relaxed nine defect structures with PBEsol, and then, with r²SCAN+rVV10, the best at each charge that the defect held. A relaxation stops, often at its first step in the second functional, once it is predicted to gain under 4 meV more in the first or 8 meV in the second, and that gain is counted. One that runs out of steps may have up to 50 meV left. The size correction (after Kumagai and Oba) uses a static permittivity of 8.8 to 12.7 by axis.", "This Mg has no valence electron left to give once the defect's charge is −1, so at +1 the further holes are on the host's atoms. Only the nearest neighbours are listed, so longer bonds may be left out.", "The remaining notes are on the crystal's structure and ground state.", "Tm is calculated as trivalent, with its 4f electrons held in the core, so their moment and levels are left out. Its PAW file is pslibrary's, regenerated with an added f projector that was set by agreement with VASP.", "Tm's empty 4f level may really lie below the conduction band, and narrow the gap.", "The gap in r²SCAN+rVV10 is usually too narrow, unless a real 4f level lies inside it."], "caution": "Some of these results are doubtful; see the notes after them.", "values": {"host_band_gap_eV": 3.0, "stable_charges": null, "transition_levels": [{"charges": "+1/-1", "above_valence_band_eV": null, "below_conduction_band_eV": null}]}, "structure": {"cell": {"a": 3.995, "c": 23.999}, "sites": [["Cs", "3a", 0, 0, 0], ["Tm", "3b", 0, 0, 0.5], ["S", "6c", 0, 0, 0.2269]], "relaxed_in": "r²SCAN+rVV10", "starting_structure": "a calculated one from the Materials Project"}, "ground_state": {"method": "r²SCAN+rVV10", "program": "our DFT code", "energy_above_hull_meV_per_atom": 0, "magnetic_order_without_4f_moments": "none"}, "notes_on_the_results": {"notes": ["VASP then ran HSE06 on three of the defect's structures and on the perfect cell, with the atoms held. Those are the states that were stable in r²SCAN or might become so, and the hybrid hasn't tested any other charge. The valence-band top is the perfect cell's highest level, moved by r²SCAN's step from its k-point to the true top, and the gap of 3.0 eV is HSE06's by our DFT code. The 4f electrons of Tm are held in the core, so any band edge, level or trapping that they would bring is left out.", "As the Fermi level rises through the gap, the defect's charge seems to go from +1 to −1. (+1/−1) isn't settled: at a charge of 0, the study in r²SCAN, with self-interaction taken out, traps its hole, and the hybrid binds it less than that study does, and by under 0.6 eV if at all, on a structure from that study. Whatever that state's energy, the charges +1 and −1 cross 0.59 eV above the valence-band top and 2.41 eV below the conduction-band bottom, so the acceptor level is at least that deep. The charge of +1 may not be stable at all, since the state at a charge of 0 may lie lower.", "Counting from the valence-band top, the study from r²SCAN+rVV10's energies, in the same gap, has (+1/0) unsettled at 0.31 eV; (0/−1) at 0.59 eV. That study's energy at a charge of 0 isn't plain r²SCAN's, whose self-interaction tends to spread a carrier. The trapped hole's energy is taken from its orbital, as calculated in the same structure without that carrier.", "At a charge of −1, it has 6 S at 2.71 to 2.75 Å, where Tm had 6 S at 2.72 Å. At a charge of +1, it has 6 S at 2.47 to 2.80 Å, where Tm had 6 S at 2.72 Å, and lies 0.5 Å off the site, and 2 S atoms have moved 0.8 Å towards the defect's site, and two S have formed a bond of 2.15 Å.", "With self-interaction taken out, the study in r²SCAN traps a hole 0.59 eV from the valence-band top, at a charge of 0. Methods can differ by half an eV or more on such a carrier, even on one structure.", "These further numbers aren't settled. A state at a charge of 0 isn't counted, since a carrier is bound less than in r²SCAN with its self-interaction taken out. If it is counted, then by HSE06's own states, at +1, 0 and −1, the metastable (0/−1) lies 0.29 eV above the valence-band top.", "HSE06 often makes so wide a gap too narrow, by a few tenths of an eV or, in the widest, by over 2 eV, so levels may lie further from one edge or both than is given, and one just inside the true gap may be missed.", "Another form of this crystal is 2 meV per atom lower, so this one may be unstable to a distortion that this supercell can't hold."]}, "run_times": {"this_property": ["Our DFT code, r²SCAN single point, 2 runs (4 atoms): 5 s (100 k-points) and 6 s (392 k-points) on 4 vCPUs (AMD EPYC).", "Our DFT code, r²SCAN single point with band energies, 3 runs (4 atoms): from 6 s (100 k-points, bands at 13 k-points) to 7 s (100 k-points, bands at 60 k-points) on 4 vCPUs (AMD EPYC), summing to 19 s.", "Our DFT code, HSE06 single point with band energies (4 atoms, 100 k-points, bands at 1 k-point): 16 s on 16 vCPUs (AMD EPYC).", "Our DFT code, r²SCAN DFPT Γ-point phonons, permittivity and Born charges with their ground state (4 atoms, 100 k-points, 240-point k-mesh for the field's response in a reduced basis, 1,600-point k-mesh for the sum of the electric susceptibility): 3.3 min on 4 vCPUs (AMD EPYC).", "pydefect, finite-size charge corrections, 14 runs: 2 to 4 s each on 4 vCPUs, summing to 31 s.", "Its runs, timed or not, include those on the perfect crystal, and the semilocal search for the defect's structures."]}}